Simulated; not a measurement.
{"material": "amorphous SiO₂/largely crystalline HfO₂ with an oxide layer of 75% Ac and 25% Y", "family": "dipole layers between amorphous silica and largely crystalline hafnia", "design": {"dopant": "Y", "codopant": "Ac", "share": 75}, "added_cations_1e14_per_cm2": {"Ac": 5.44, "Y": 1.81}, "method": "Learned potentials made this structure. NEP89 quenched the two films, and PET-MAD relaxed them, and then, with every mass set to 25 u, melted the middle of the stack at 5000 K, held it at 3200 K for 4.5 ps, cooled it to 1400 K in 9 ps and then to 100 K, and relaxed it. r²SCAN at 500 eV (PAW, Γ point, dipole correction) then relaxed it for up to 12 steps, towards 0.12 eV/Å. Atoms tagged 0 stayed where the potentials put them, and those tagged 2 moved as one body. The undoped stacks' and crystalline oxides' values were calculated beforehand in the DFT code, with the same PAW files. A threshold shift is the vacuum step of a blank, which is the same stack with a layer of HfO₂, less this stack's.", "check_against_measurements": "This method missed its check: for six elements, differences between mean shifts were 0.32 V off, where 0.25 was allowed and predicting no change gives 0.44. That supports a large change's direction, and not its size. The other quantities are unchecked. No measured shift was compared for Ac. Measured with Y alone, in other stacks: −0.14 V for 0.1 nm of its oxide, and −0.22 V for 0.7 nm (Zheng et al., IEEE Transactions on Electron Devices, 2022).", "limits": "There is no silicon channel, gate metal or fixed charge, and the layer was put at the interface by hand. The potentials have no explicit long-range electrostatics. PET-MAD's energies favour large dipoles more than r²SCAN's do, so it probably exaggerates differences between layers. The slab's free faces can set its gap. The melt's height is fixed by an assumed volume for each oxide, which the added thickness mostly repeats.", "note": "This is one small glass. Its step scatters from glass to glass by 0.6 to 1.2 V, depending on the layer, so only the mean of many is a prediction. A state's shares are as the DFT code divides it among the atoms, and another division would give other shares.", "zero_of_the_shifts": "The blank only adds HfO₂ to HfO₂, which should shift nothing, yet its vacuum step lies 0.26 ± 0.05 V from that of the stack with no layer, for an unknown cause. So the zero of these shifts is unsure by about that much, and those from the blank were mostly more negative than the measured ones.", "threshold_shift_of_all_cells_V": {"mean": -0.555, "standard_error": 0.07, "cells": 128, "mean_from_the_stack_with_no_layer": -0.291}, "r2SCAN": {"vacuum_step_hafnia_less_silica_eV": -0.942, "slab_gap_eV": 4.166, "highest_filled_state_shares": {"Si": 0.0, "O": 0.94, "Hf": 0.03, "Ac": 0.02, "Y": 0.0}, "lowest_empty_state_shares": {"Si": 0.0, "O": 0.39, "Hf": 0.6, "Ac": 0.0, "Y": 0.0}, "threshold_shift_V": -0.891, "largest_force_left_eV_per_angstrom": 0.073, "dopants": {"Ac": {"effective_coordination_number": 5.91, "oxygen_bond_angstrom": 2.53, "share_of_its_oxygens_on_Si": 0.44, "share_of_its_oxygens_on_Hf": 0.6}, "Y": {"effective_coordination_number": 6.19, "oxygen_bond_angstrom": 2.302, "share_of_its_oxygens_on_Si": 0.29, "share_of_its_oxygens_on_Hf": 0.71}}, "Si_O_Si_bridges": 41, "oxygens_on_one_Si": 14, "O_O_bonds": 0}, "structure_from_the_learned_potentials": {"cell_angstrom": [10.5, 10.5, 30.0], "elements": "Si O O O O Si O Si O O O O O O O O Si O O O O Si Si O Si Si Si Si O O O O O O O O O Si O O O Si Si O O O Si O Si Si Si Si O O Si O O O O O O O Si Si O O Si Si O Si O O Hf O O O Hf O O Hf O Hf Hf Hf O O O Hf Hf Hf O O O O O O O O O O O Hf O Hf Hf O O O Hf Hf O Hf O Hf O O O O O Hf Hf O O O O O Hf O O O O Hf Hf O Hf O O O O O O O Hf Hf O Ac O O O Y O O Ac O Ac O O Ac O Ac O Y O Ac", "tags": "11111001100110100000000001110111011111111100100110011011011010110000000121211111112121121212121212212222112111111121222221222111221221112222122211111111111111111111", "positions_angstrom": [[1.985, 9.59, 11.506], [5.696, 3.723, 11.168], [8.728, 9.823, 13.104], [2.949, 8.322, 11.562], [4.242, 0.327, 10.554], [8.188, 0.898, 7.034], [1.486, 5.811, 5.385], [4.221, 0.526, 12.158], [0.488, 3.604, 11.318], [5.612, 6.841, 7.382], [10.018, 4.666, 8.644], [7.253, 5.497, 12.223], [1.284, 4.922, 19.123], [2.063, 1.444, 8.005], [8.792, 9.02, 10.587], [3.98, 1.221, 6.056], [5.26, 0.381, 6.627], [0.76, 6.857, 7.7], [5.217, 0.581, 8.228], [10.128, 4.132, 6.138], [8.543, 2.496, 7.361], [6.962, 6.324, 8.18], [1.515, 7.2, 6.294], [6.756, 0.891, 6.222], [4.861, 9.972, 9.336], [1.827, 6.21, 19.962], [9.758, 2.644, 10.855], [9.308, 0.862, 13.519], [9.312, 0.175, 6.06], [4.403, 2.054, 12.677], [9.975, 5.84, 14.725], [1.244, 5.762, 12.667], [3.102, 7.544, 6.508], [0.489, 9.384, 12.055], [8.366, 3.516, 10.618], [2.661, 0.179, 12.596], [6.253, 9.352, 9.971], [2.108, 7.424, 15.574], [1.727, 10.333, 10.086], [10.343, 1.672, 9.632], [6.714, 5.512, 9.591], [4.522, 3.649, 12.291], [1.259, 4.335, 6.098], [4.125, 8.691, 8.643], [1.551, 5.632, 10.017], [7.865, 5.227, 7.315], [2.407, 1.551, 6.375], [9.573, 7.346, 12.623], [0.218, 6.66, 13.576], [0.943, 5.465, 8.522], [9.067, 4.085, 7.393], [7.746, 9.148, 9.344], [0.099, 0.833, 14.487], [0.387, 9.993, 7.924], [9.491, 8.845, 12.021], [1.098, 7.818, 14.345], [1.448, 0.438, 5.679], [9.462, 1.67, 12.131], [4.808, 4.546, 13.609], [7.754, 7.709, 8.613], [3.094, 4.204, 11.658], [8.077, 10.421, 8.379], [7.088, 4.581, 10.915], [1.59, 4.783, 11.408], [0.643, 8.482, 5.742], [5.111, 9.277, 6.303], [0.287, 9.986, 6.301], [4.492, 8.036, 7.186], [2.027, 2.975, 5.641], [0.948, 0.635, 8.925], [1.867, 4.512, 7.602], [2.426, 8.725, 16.491], [8.359, 9.674, 23.076], [9.056, 3.791, 15.801], [4.478, 9.667, 24.563], [3.89, 4.22, 18.595], [10.022, 0.941, 20.55], [6.462, 7.812, 18.832], [5.984, 2.746, 20.701], [10.277, 5.0, 16.765], [3.382, 9.716, 20.883], [4.925, 7.926, 20.47], [0.524, 0.912, 24.173], [2.369, 9.575, 18.991], [7.244, 0.925, 22.793], [0.958, 3.288, 16.934], [8.611, 6.133, 17.19], [5.776, 0.92, 24.187], [7.709, 6.19, 18.989], [3.116, 6.158, 23.082], [3.875, 0.67, 18.728], [1.669, 9.66, 24.601], [6.547, 4.532, 18.983], [4.478, 6.161, 24.564], [3.269, 6.152, 20.73], [1.671, 6.157, 24.601], [5.218, 9.967, 12.84], [6.924, 6.173, 24.615], [1.674, 2.658, 24.6], [0.67, 6.188, 21.117], [4.528, 4.417, 22.599], [0.526, 7.91, 24.178], [4.524, 0.915, 22.601], [0.526, 4.41, 24.177], [5.451, 1.072, 17.24], [6.922, 9.943, 17.101], [4.481, 2.669, 24.556], [8.856, 0.911, 18.917], [7.436, 2.755, 19.237], [10.156, 8.044, 20.533], [3.821, 2.162, 16.498], [4.814, 0.949, 20.562], [6.921, 2.408, 17.183], [10.172, 4.336, 20.493], [9.771, 0.924, 22.59], [3.45, 2.58, 20.837], [9.776, 7.918, 22.594], [4.529, 7.909, 22.604], [9.729, 9.673, 24.548], [5.775, 4.42, 24.189], [8.362, 6.173, 23.082], [4.852, 10.363, 15.662], [7.246, 7.921, 22.796], [6.924, 2.671, 24.609], [6.921, 9.671, 24.606], [8.724, 9.7, 20.972], [4.872, 4.428, 20.347], [5.715, 5.685, 16.288], [1.998, 0.91, 22.785], [9.73, 6.168, 24.555], [0.692, 2.527, 20.227], [8.36, 2.674, 23.078], [3.114, 9.661, 23.084], [1.456, 0.498, 17.768], [7.499, 9.627, 19.175], [8.739, 6.079, 20.738], [9.773, 4.422, 22.593], [2.002, 7.908, 22.792], [7.246, 4.426, 22.798], [1.998, 4.409, 22.787], [8.711, 2.706, 20.946], [9.732, 2.67, 24.55], [5.777, 7.917, 24.191], [3.114, 2.661, 23.079], [6.38, 7.827, 14.369], [7.482, 5.308, 14.741], [3.54, 7.029, 14.869], [9.169, 4.096, 18.748], [8.964, 8.131, 18.991], [6.686, 9.976, 14.436], [6.34, 0.945, 19.138], [6.026, 9.592, 20.659], [5.184, 7.958, 16.708], [1.407, 7.644, 19.284], [3.758, 4.518, 16.105], [8.053, 1.275, 14.461], [3.892, 8.228, 18.766], [9.46, 1.693, 16.622], [5.844, 6.186, 20.707], [4.726, 7.244, 12.722], [1.618, 6.1, 16.375], [2.317, 2.643, 18.688], [0.738, 9.84, 20.296], [2.405, 0.446, 15.435]]}, "structure_after_r2SCAN": {"cell_angstrom": [10.5, 10.5, 30.0], "elements": "Si O O O O Si O Si O O O O O O O O Si O O O O Si Si O Si Si Si Si O O O O O O O O O Si O O O Si Si O O O Si O Si Si Si Si O O Si O O O O O O O Si Si O O Si Si O Si O O Hf O O O Hf O O Hf O Hf Hf Hf O O O Hf Hf Hf O O O O O O O O O O O Hf O Hf Hf O O O Hf Hf O Hf O Hf O O O O O Hf Hf O O O O O Hf O O O O Hf Hf O Hf O O O O O O O Hf Hf O Ac O O O Y O O Ac O Ac O O Ac O Ac O Y O Ac", "tags": "11111001100110100000000001110111011111111100100110011011011010110000000121211111112121121212121212212222112111111121222221222111221221112222122211111111111111111111", "positions_angstrom": [[1.966, 9.524, 11.45], [5.586, 3.63, 11.027], [8.668, 9.681, 12.996], [2.912, 8.258, 11.403], [4.203, 0.342, 10.506], [8.188, 0.898, 7.034], [1.486, 5.811, 5.385], [4.224, 0.441, 12.12], [0.33, 3.566, 11.277], [5.612, 6.841, 7.382], [10.018, 4.666, 8.644], [7.116, 5.427, 12.111], [0.918, 4.836, 18.75], [2.063, 1.444, 8.005], [8.842, 9.031, 10.489], [3.98, 1.221, 6.056], [5.26, 0.381, 6.627], [0.76, 6.857, 7.7], [5.217, 0.581, 8.228], [10.128, 4.132, 6.138], [8.543, 2.496, 7.361], [6.962, 6.324, 8.18], [1.515, 7.2, 6.294], [6.756, 0.891, 6.222], [4.861, 9.972, 9.336], [1.502, 6.089, 19.628], [9.639, 2.606, 10.728], [9.133, 0.78, 13.301], [9.312, 0.175, 6.06], [4.392, 1.967, 12.645], [9.83, 5.712, 14.531], [1.214, 5.648, 12.628], [3.102, 7.544, 6.508], [0.476, 9.326, 12.002], [8.255, 3.475, 10.453], [2.668, 0.073, 12.558], [6.255, 9.353, 9.949], [1.911, 7.394, 15.401], [1.708, 10.36, 10.087], [10.314, 1.688, 9.516], [6.614, 5.488, 9.529], [4.436, 3.54, 12.179], [1.259, 4.335, 6.098], [4.125, 8.691, 8.643], [1.534, 5.584, 10.014], [7.865, 5.227, 7.315], [2.407, 1.551, 6.375], [9.54, 7.214, 12.372], [0.099, 6.548, 13.428], [0.943, 5.465, 8.522], [9.067, 4.085, 7.393], [7.742, 9.152, 9.325], [-0.057, 0.832, 14.225], [0.387, 9.993, 7.924], [9.494, 8.76, 11.922], [0.87, 7.771, 14.204], [1.448, 0.438, 5.679], [9.254, 1.544, 11.891], [4.698, 4.503, 13.448], [7.754, 7.709, 8.613], [2.967, 3.982, 11.557], [8.077, 10.421, 8.379], [6.975, 4.508, 10.817], [1.506, 4.668, 11.366], [0.643, 8.482, 5.742], [5.111, 9.277, 6.303], [0.287, 9.986, 6.301], [4.492, 8.036, 7.186], [2.027, 2.975, 5.641], [0.948, 0.635, 8.925], [1.867, 4.512, 7.602], [2.167, 8.704, 16.334], [8.035, 9.549, 22.733], [8.916, 3.682, 15.581], [4.154, 9.542, 24.219], [3.594, 4.101, 18.346], [9.774, 0.82, 20.223], [6.18, 7.738, 18.582], [5.681, 2.594, 20.398], [10.161, 4.869, 16.537], [3.073, 9.594, 20.56], [4.635, 7.82, 20.164], [0.2, 0.788, 23.83], [2.055, 9.438, 18.654], [6.92, 0.8, 22.449], [0.868, 3.192, 16.584], [8.468, 6.002, 16.94], [5.451, 0.795, 23.843], [7.39, 6.094, 18.6], [2.792, 6.033, 22.738], [3.598, 0.509, 18.38], [1.345, 9.535, 24.257], [6.293, 4.412, 18.762], [4.154, 6.037, 24.22], [2.929, 6.014, 20.413], [1.346, 6.033, 24.257], [5.252, 9.856, 12.671], [6.599, 6.049, 24.271], [1.349, 2.534, 24.256], [0.359, 6.051, 20.796], [4.204, 4.293, 22.255], [0.202, 7.786, 23.834], [4.2, 0.79, 22.258], [0.201, 4.286, 23.833], [5.202, 1.014, 16.916], [6.752, 9.861, 16.781], [4.157, 2.545, 24.212], [8.57, 0.795, 18.638], [7.154, 2.632, 18.931], [9.834, 7.908, 20.18], [3.615, 2.12, 16.254], [4.514, 0.812, 20.221], [6.672, 2.335, 16.88], [9.853, 4.206, 20.151], [9.447, 0.8, 22.246], [3.142, 2.442, 20.529], [9.451, 7.794, 22.25], [4.204, 7.785, 22.261], [9.404, 9.549, 24.204], [5.451, 4.295, 23.845], [8.037, 6.049, 22.738], [4.647, 10.314, 15.355], [6.922, 7.797, 22.453], [6.6, 2.547, 24.265], [6.597, 9.547, 24.262], [8.428, 9.574, 20.646], [4.594, 4.305, 20.057], [5.538, 5.665, 16.278], [1.673, 0.786, 22.442], [9.405, 6.044, 24.212], [0.415, 2.429, 19.953], [8.035, 2.55, 22.734], [2.79, 9.536, 22.74], [1.113, 0.447, 17.571], [7.226, 9.541, 18.872], [8.431, 5.973, 20.344], [9.449, 4.297, 22.249], [1.678, 7.784, 22.448], [6.922, 4.302, 22.454], [1.674, 4.285, 22.443], [8.414, 2.581, 20.635], [9.408, 2.545, 24.206], [5.453, 7.793, 23.847], [2.79, 2.537, 22.735], [6.287, 7.701, 14.244], [7.302, 5.224, 14.669], [3.336, 7.01, 14.678], [8.91, 3.858, 18.409], [8.679, 8.057, 18.625], [6.625, 9.842, 14.35], [6.049, 0.832, 18.809], [5.729, 9.51, 20.366], [4.916, 7.94, 16.467], [1.08, 7.519, 18.957], [3.536, 4.496, 15.888], [7.871, 1.188, 14.217], [3.576, 8.058, 18.499], [9.255, 1.587, 16.382], [5.514, 6.075, 20.438], [4.726, 7.131, 12.537], [1.445, 6.062, 16.2], [2.054, 2.502, 18.399], [0.438, 9.693, 19.989], [2.18, 0.452, 15.204]]}, "run_times": ["melt and quench of 2 cells with the learned potential PET-MAD, 64 runs (164 atoms): 2,298 to 8,428 s each on 4 vCPUs (AMD EPYC, Intel Xeon).", "r²SCAN relaxation, 128 runs (164 atoms): 363 to 3,059 s each on 16 vCPUs (AMD EPYC, Intel Xeon).", "HSE06 single point, 4 runs (164 atoms): 1,008 to 1,417 s each on 16 vCPUs (AMD EPYC, Intel Xeon)."]}